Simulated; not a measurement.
{"formula": "GaIrS", "space_group": "Pmn2_1", "property": "surface energy and band edges", "of": {"face": "(0 1 1)", "terminations": ["half a plane of S, with Ga at 1.07 Å and Ir at 1.70 Å beneath it as cut", "half a plane of S, with Ga at 0.34 Å beneath it as cut"]}, "method": {"name": "r²SCAN on a slab, with HSE06 for the band edges that are marked so", "program": "dft", "known_error": "In our tests on ten faces, ionisation energies were on average 0.4 eV off in HSE06 and 0.8 in r²SCAN, and up to 1.1 and 1.7 too low (MgO), and seven faces' affinities 0.3 and 0.4 eV off on average, and up to 0.9 and 1.2; the surface energy is untested."}, "notes": ["The band edges given are the crystal's own.", "The surface stress is rough: in our test on one face of a metal, it went from 0.8 to 1.9 N/m with the mesh and the thickness.", "The cut leaves half of one plane on each side, and a face that ends in a whole plane can have very different values.", "The slab's two sides differ, so its energy and stress are their means, and any pair of numbers is in the order of the terminations.", "The slab is bare and stoichiometric. A learned potential (PET-OMat) chose its cut and starting positions, from which r²SCAN relaxed it, with its middle held. A reconstruction may have been missed.", "The remaining notes are on the crystal's structure and ground state.", "With spin–orbit coupling a gap in r²SCAN is usually too narrow, so it needn't be nearer the real one than the gap without."], "caution": "Some of these results are doubtful; see the notes after them.", "values": {"mean_surface_energy_J_per_m2": 1.29, "ionisation_energy_eV": [5.58, 5.22], "electron_affinity_eV": [4.73, 4.37], "ionisation_energy_hse06_eV": [6.01, 5.36], "electron_affinity_hse06_eV": [4.75, 4.1], "work_function_eV": [4.78, 4.41], "mean_tensile_surface_stress_averaged_over_directions_N_per_m": 0.4, "outer_atoms_move_out_from_slab_middle_A": [{"S": -0.12}, {"S": 0.95}]}, "structure": {"cell": {"a": 2.924, "b": 5.437, "c": 6.151}, "sites": [["Ga", "2a", 0, 0.0778, 0], ["Ir", "2a", 0, 0.2789, 0.3561], ["S", "2a", 0, 0.4225, 0.7376]], "relaxed_in": "r²SCAN", "starting_structure": "a calculated one from the Alexandria database", "slab": {"atoms": 72, "thickness_A": 24.4, "surface_cell": {"a": 5.85, "b": 8.21, "gamma": 90.0}}}, "ground_state": {"method": "r²SCAN", "program": "dft", "energy_above_hull_meV_per_atom": 64, "magnetic_order": "none"}, "notes_on_the_results": {"notes": ["Relaxing forms new Ga–S bonds of 2.23 Å in place of severed ones.", "It moves S atoms by up to 2.1 Å, so the values are of a face that has rearranged, and may no longer end as it was cut.", "The slab has no gap, because its faces have states of their own or charge passes between them. Moments or a larger reconstruction could open a gap and lower the energy.", "The band edges in HSE06 rest on its gap for the crystal, of 1.26 eV. In our tests on eight semiconductors of Ru or Ir, HSE06's gaps were 0.3 eV wider than measured on average, and r²SCAN's were the nearer in six.", "HSE06 was run on a mesh that is coarse for a slab with no gap, so its band edges are less sure.", "The cut breaks 6.2 Ga–S (2.47 Å), 6.2 Ir–S (2.30 to 2.47 Å) and 4.2 Ga–Ir (2.45 Å) bonds per nm², for the two new faces together.", "The values leave out spin–orbit coupling, which takes the crystal's gap from 0.85 to 0.69 eV, and can move both band edges.", "Another cut of this face gives 1.49 J/m², as the mean of its two sides.", "Another cut of this face gives 1.41 J/m², as the mean of its two sides.", "The remaining notes are on the crystal's structure and ground state.", "At its size, the gap in r²SCAN is typically 20 to 40% too narrow, by our tests, and can be under half the real one."]}, "run_times": {"this_property": ["The learned potential PET-OMat, first guess at the structure, which DFT may not use (6 atoms): 6 s on 4 vCPUs (AMD EPYC).", "The learned potential PET-OMat, screening and relaxations of candidate slabs, 4 runs (at most 128 atoms): from 26 s (1 face) to 2.8 min (14 faces) on 16 vCPUs, summing to 5.0 min.", "r²SCAN relaxation in a fixed cell, 13 runs (cell with vacuum): from 23 s (24 atoms, 32 k-points, 6 steps) to 4.6 min (72 atoms, 35 k-points, 6 steps) on 16 vCPUs (Intel Xeon), summing to 22 min.", "r²SCAN single point, 21 runs: from 12 s (6 atoms, 2,090 k-points) to 9.8 min (72 atoms, 70 k-points, cell with vacuum) on 16 vCPUs, summing to 38 min.", "r²SCAN single point, 10 runs: from 10 s (6 atoms, 350 k-points) to 55 s (24 atoms, 50 k-points, cell with vacuum) on 4 vCPUs (Intel Xeon), summing to 4.3 min.", "r²SCAN single point with band energies, 2 runs (cell with vacuum): 36 s (42 atoms, 25 k-points, bands at 16 k-points) and 37 s (24 atoms, 50 k-points, bands at 34 k-points) on 16 vCPUs (Intel Xeon).", "r²SCAN single point with band energies, 2 runs (6 atoms, bands at 1 k-point): 5 s (225 k-points) and 6 s (250 k-points) on 4 vCPUs (Intel Xeon).", "HSE06 single point with band energies (6 atoms, 225 k-points, bands at 8 k-points): 25 s on 16 vCPUs (Intel Xeon).", "HSE06 single point (6 atoms, 225 k-points): 46 s on 16 vCPUs (AMD EPYC).", "HSE06 single point, 5 runs (cell with vacuum): from 39 s (18 atoms, 18 k-points) to 7.0 min (48 atoms, 12 k-points) on 16 vCPUs (Intel Xeon), summing to 15 min.", "Together these used 22 vCPU-hours.", "These runs were for 6 cuts of its faces together."]}}